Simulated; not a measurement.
{"material": "amorphous As₂₇Se₄₇Te₁₈S₈", "family": "infrared chalcogenide glasses", "design": {"base": "Se", "second": "Te", "second_percent": 18, "third": "As", "third_percent": 27, "fourth": "S", "fourth_percent": 8}, "nominal_atomic_percent": {"As": 27.0, "S": 8.0, "Se": 47.0, "Te": 18.0}, "method": "One cell of this glass, which learned potentials quenched from the melt and DFT then relaxed. One cell's values scatter about the glass's. The melts were cooled under a load, which was chosen to bring six trial glasses near their measured densities. So fast a quench leaves more disorder than a real glass has, and the composition may really crystallise or unmix. VASP then calculated the cells in r²SCAN+rVV10 at one k-point, without spin. A cell counts as relaxed if no force is over 0.15 eV/Å. A learned potential proposes how the ions follow a strain or a field, and directions in which it slides are pinned. That can leave one cell's modulus a fifth too high. The moduli are Voigt's averages, an upper bound. Neighbours are counted within 0.4 Å of the sum of their covalent radii but not across four-membered rings, and their means are over the atoms. The mean bond length averages each kind of bond's median. The formation energy is from the elements' crystals and molecules, whose runs had their own cutoff and k-meshes, with no correction. The electrons' responses are plain r²SCAN's. The spectrum is of independent electrons on a finer mesh, with the empty bands raised by HSE06's shift. Tauc's line is fitted where α is 100,000 to 400,000 per cm. The index is at 1550 nm, from that spectrum alone. The index leaves out the defects' absorption, below the Tauc gap or under 0.25 eV in r²SCAN. A nearly gapless cell's index can be a fifth from the others'.", "check_against_measurements": {"summary": "Against measurements on chalcogenide films and glasses, this method's mean error, and its root-mean-square error in a change, were: density 3% low and 4% (32 cases, and 1 with no value); Young's modulus 14% low and 20% (32 cases); index 7% high and 11% (18 cases); dielectric constant κ 4% high and 24% (8 cases, and 2 with no value); Tauc gap 22% low and 29% (27 cases). Over amorphous materials of all sorts, they were 1% high and 2% for 50 bond lengths, and 1% high and 13% for 53 coordination numbers. Between like materials the Tauc gap did no better than predicting no change. There were too few cases to judge dielectric constant κ. No formation energy or thermal conductivity was compared.", "properties": {"density": {"bar": "met", "least_change_taken_as_resolved": "10%"}, "Young's modulus": {"bar": "missed, with an error in a change of 20%, against a bar of 13% and 44% for predicting no change", "least_change_taken_as_resolved": "22%"}, "refractive index": {"bar": "missed, with an error in a change of 11%, against a bar of 3.5% and 22% for predicting no change", "least_change_taken_as_resolved": "13%"}, "mean bond length": {"bar": "missed, with an error in a change of 2.7% among films, against a bar of 2% and 22% for predicting no change", "least_change_taken_as_resolved": "4%"}, "mean coordination number": {"bar": "missed, with an error in a change of 13% (15% among films), against a bar of 10% and 69% for predicting no change", "least_change_taken_as_resolved": "17%"}}, "failed": {"Tauc gap, between like materials": "an error in a change of 29%, against a bar of 9% and 24% for predicting no change"}}, "atoms_in_the_cell": {"As": 26, "S": 8, "Se": 46, "Te": 18}, "density_g_per_cm3": 4.589, "youngs_modulus_gpa": 15.415, "mean_coordination": 2.306, "mean_bond_length_angstrom": 2.466, "formation_energy_ev_per_atom": 0.006, "static_dielectric_constant": 13.29, "refractive_index": 3.109, "tauc_gap_ev": 1.233, "bulk_modulus_gpa": 13.979, "shear_modulus_gpa": 5.856, "electronic_dielectric_constant": 9.136, "hse06_gap_between_levels_at_gamma_ev": 1.112, "failures": [], "structure_from_the_learned_potential": {"cubic_cell_side_angstrom": 14.285, "positions_angstrom": {"As": [[12.359, 6.839, 2.269], [9.5, 4.852, 8.777], [6.144, 8.952, 9.317], [4.71, 9.101, 6.184], [9.019, 1.275, 8.452], [2.736, 12.269, 1.957], [2.945, 9.627, 11.063], [13.599, 6.513, 7.174], [8.164, 5.203, 1.063], [11.516, 9.87, 4.408], [5.067, 5.843, 2.508], [5.428, 1.425, 7.329], [10.024, 12.092, 6.714], [8.086, 10.517, 0.132], [3.063, 5.921, 13.993], [3.403, 4.358, 9.009], [9.048, 0.457, 1.486], [11.88, 12.615, 2.376], [2.91, 8.935, 0.767], [6.847, 3.101, 13.188], [12.285, 0.423, 6.613], [5.907, 9.656, 2.503], [14.06, 9.817, 6.907], [4.761, 14.277, 13.783], [3.562, 3.085, 12.001], [10.528, 6.56, 11.292]], "S": [[10.862, 0.347, 0.072], [0.917, 8.026, 7.674], [4.726, 4.671, 10.839], [1.387, 7.277, 0.539], [8.371, 3.095, 9.629], [8.82, 3.301, 14.279], [3.452, 4.587, 1.53], [12.382, 12.011, 4.514]], "Se": [[1.63, 4.315, 12.952], [7.595, 10.088, 4.173], [8.394, 5.241, 6.667], [8.0, 0.636, 11.951], [2.393, 7.288, 11.216], [10.548, 9.763, 6.692], [5.65, 1.893, 0.636], [6.832, 4.28, 2.931], [14.084, 1.398, 7.85], [0.671, 4.677, 6.393], [6.397, 5.463, 13.709], [8.328, 6.279, 10.339], [11.028, 10.255, 12.069], [6.231, 11.66, 1.232], [13.129, 13.592, 12.165], [2.598, 2.258, 9.938], [2.879, 13.104, 11.214], [2.545, 10.547, 13.264], [10.043, 7.192, 13.546], [13.591, 8.703, 4.773], [1.521, 10.218, 2.271], [9.911, 1.88, 3.238], [6.9, 8.31, 5.544], [0.951, 13.68, 2.708], [7.672, 1.415, 6.441], [5.326, 8.522, 11.521], [2.357, 0.549, 13.67], [4.097, 11.995, 3.983], [10.975, 2.308, 7.428], [3.224, 7.919, 4.674], [1.622, 10.998, 5.807], [4.498, 1.435, 5.042], [12.081, 1.072, 3.364], [12.995, 4.597, 3.026], [7.054, 8.406, 0.747], [4.605, 7.57, 8.022], [9.473, 12.63, 2.562], [5.102, 3.818, 7.371], [11.799, 12.906, 8.165], [4.956, 11.094, 9.143], [1.63, 0.72, 6.544], [8.498, 12.064, 8.594], [4.134, 5.748, 4.762], [9.157, 12.789, 12.103], [10.992, 8.782, 10.302], [11.533, 5.641, 0.306]], "Te": [[2.516, 12.74, 7.441], [14.092, 7.239, 11.228], [12.453, 2.06, 0.624], [5.595, 0.294, 11.219], [11.822, 1.045, 10.835], [2.094, 1.489, 1.786], [0.562, 13.097, 10.266], [13.335, 10.195, 13.293], [10.544, 4.883, 5.286], [1.119, 5.025, 3.905], [5.696, 13.938, 3.69], [6.293, 12.265, 7.308], [0.155, 10.321, 10.24], [10.085, 7.096, 3.649], [13.718, 5.151, 9.48], [11.667, 9.997, 1.31], [7.303, 10.987, 11.945], [12.355, 3.307, 12.26]]}}, "structure_relaxed_by_dft": {"cubic_cell_side_angstrom": 14.331, "positions_angstrom": {"As": [[12.367, 7.021, 2.181], [9.726, 4.877, 8.691], [6.208, 8.802, 9.378], [4.777, 8.952, 6.206], [9.353, 1.271, 8.463], [2.759, 12.381, 2.062], [2.718, 9.944, 11.139], [13.297, 6.402, 7.573], [8.212, 5.154, 0.907], [11.392, 9.816, 4.519], [5.181, 5.774, 2.631], [5.641, 1.337, 7.441], [10.047, 12.168, 6.838], [7.808, 10.429, 0.105], [3.065, 6.05, 14.228], [3.528, 4.416, 8.987], [9.08, 0.375, 1.578], [11.899, 12.405, 2.377], [2.843, 9.126, 0.776], [7.008, 3.052, 13.027], [12.393, 0.301, 6.541], [5.782, 9.501, 2.575], [14.04, 9.626, 7.009], [4.882, 14.273, 13.68], [3.627, 3.294, 12.085], [10.66, 7.045, 11.207]], "S": [[10.875, 0.15, 0.146], [0.765, 7.744, 7.765], [4.632, 4.999, 10.866], [1.377, 7.402, 0.701], [8.703, 3.089, 9.648], [8.961, 3.267, 14.162], [3.4, 4.685, 1.701], [12.58, 11.816, 4.461]], "Se": [[1.663, 4.473, 13.076], [7.513, 9.96, 4.196], [8.507, 5.042, 6.614], [8.103, 0.556, 11.87], [2.294, 7.593, 11.436], [10.376, 9.808, 6.743], [5.783, 1.868, 0.451], [6.944, 4.142, 2.795], [0.017, 1.271, 7.52], [0.004, 4.492, 6.445], [6.414, 5.379, 13.641], [8.579, 6.377, 10.196], [10.95, 10.796, 11.994], [6.066, 11.561, 1.366], [13.698, 14.204, 12.277], [2.639, 2.399, 10.057], [3.109, 13.136, 10.773], [2.412, 10.812, 13.371], [9.982, 7.387, 13.492], [13.264, 8.375, 5.056], [1.477, 10.344, 2.337], [9.878, 2.061, 3.146], [6.944, 8.118, 5.554], [0.9, 13.866, 2.407], [7.873, 1.33, 6.52], [5.365, 8.536, 11.591], [2.531, 0.657, 13.417], [4.024, 12.081, 4.131], [11.243, 2.319, 7.327], [3.25, 7.597, 4.87], [1.61, 10.614, 5.871], [4.788, 1.479, 5.134], [12.11, 1.318, 3.286], [13.03, 4.715, 2.751], [6.829, 8.282, 0.726], [4.51, 7.559, 8.161], [9.577, 12.743, 2.92], [5.425, 3.738, 7.61], [11.929, 12.935, 8.204], [5.121, 10.992, 9.137], [1.784, 0.296, 6.342], [8.618, 12.234, 8.772], [4.386, 5.545, 4.901], [8.639, 12.874, 12.988], [10.765, 9.298, 10.24], [11.589, 5.917, 0.136]], "Te": [[2.436, 12.417, 7.519], [14.022, 7.427, 11.58], [12.544, 1.755, 0.82], [5.613, 0.322, 11.153], [12.062, 1.224, 10.836], [2.181, 1.549, 1.476], [0.647, 13.244, 10.157], [13.182, 10.363, 13.332], [10.616, 4.913, 5.16], [0.831, 5.076, 4.118], [5.766, 13.91, 3.772], [6.489, 12.158, 7.35], [0.086, 10.46, 10.367], [10.033, 7.108, 3.524], [14.208, 5.13, 9.881], [11.412, 10.041, 1.197], [6.889, 10.903, 12.032], [12.256, 3.817, 11.541]]}}, "run_times": ["melt and quench on a learned NEP in LAMMPS, and an anneal on PET-MAD-S 1.6, 6 runs (98 to 102 atoms): 993 to 1,487 s each on 4 vCPUs (AMD EPYC).", "r²SCAN+rVV10 relaxation in VASP, 6 runs (98 to 102 atoms): 1,087 to 4,787 s each on 16 vCPUs (AMD EPYC).", "r²SCAN response to a field in VASP, 3 runs (98 to 102 atoms): 1,884 to 4,282 s each on 16 vCPUs (AMD EPYC).", "r²SCAN+rVV10 force constants in VASP, 3 runs (98 to 102 atoms): 592 to 766 s each on 16 vCPUs (AMD EPYC, Intel Xeon).", "r²SCAN+rVV10 elastic constants in VASP, 5 runs (98 to 102 atoms): 830 to 1,469 s each on 16 vCPUs (AMD EPYC, Intel Xeon).", "HSE06 levels in VASP, 3 runs (98 to 102 atoms): 290 to 440 s each on 16 vCPUs (AMD EPYC, Intel Xeon).", "r²SCAN optical spectrum in VASP, 3 runs (98 to 102 atoms): 574 to 1,052 s each on 16 vCPUs (AMD EPYC, Intel Xeon)."]}